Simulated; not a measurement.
{"formula": "Y3In3PaSe8", "space_group": "R-3m", "property": "Bader charges", "method": {"name": "r²SCAN+rVV10, with Bader's analysis of the density", "program": "our DFT code", "known_error": "In our tests on over 100 crystals, our DFT code's and VASP's mean charges of an element differed by 0.01 e in the median, and by about 0.3 e at most, in perchlorates, where our DFT code's match a calculation with all the electrons."}, "notes": ["Sites are numbered by element in the order of the structure's list, and are given only where an element's atoms differ by 0.05 e or more.", "A Bader charge is not an oxidation state: in a salt it's usually smaller, and in an alloy it also counts how the atoms share the space.", "Our own script averages the atoms' charges, and gives any maximum of the density on a bond between two like atoms of a non-metal or metalloid to those atoms.", "The values leave out spin–orbit coupling.", "The remaining notes are on the crystal's structure and ground state.", "Few compounds of Pa have been made, so a missing competing phase is likelier than usual.", "A partly filled 5f shell has several states in r²SCAN, and a calculation can end in one that is up to 0.1 eV per atom above the lowest, with another gap and another ranking of the magnetic orders.", "r²SCAN puts the filled 5f levels of protactinium too high and the empty ones too low, so the real gap may be much wider than r²SCAN's.", "With spin–orbit coupling a gap in r²SCAN+rVV10 is usually too narrow, so it needn't be nearer the real one than the gap without.", "r²SCAN+rVV10 can choose the wrong magnetic order, or give one to a crystal that really has none."], "caution": "The crystal's structure or ground state is in some doubt; see the notes after the results.", "structure": {"cell": {"a": 8.239, "c": 22.971}, "sites": [["Y", "9d", 0.5, 0, 0.5], ["In", "9e", 0.5, 0, 0], ["Pa", "3b", 0, 0, 0.5], ["Se", "6c", 0, 0, 0.2362], ["Se", "18h", 0.1664, 0.8336, 0.57]], "relaxed_in": "r²SCAN+rVV10", "starting_structure": "a calculated one from the Alexandria database"}, "values": {"mean_charges_e": {"Y": 1.94, "In": 0.66, "Pa": 2.08, "Se": -1.23}, "charges_of_unlike_sites_e": {"Se1": -1.3, "Se2": -1.21}, "mean_basin_volumes_Å3": {"Y": 15.3, "In": 29.8, "Pa": 21.2, "Se": 35.9}}, "ground_state": {"method": "r²SCAN+rVV10", "program": "our DFT code", "energy_above_hull_meV_per_atom": 48, "magnetic_order": "antiferromagnetic", "kind_of_order_is_decided_in_this_method": false}, "notes_on_the_results": {"notes": ["The remaining notes are on the crystal's structure and ground state.", "The ground state's moments on protactinium are the spins alone, without the orbital moments that spin–orbit coupling brings. The real moments on protactinium, and their order, may be quite different, or they may vanish.", "The magnetic order is undecided, since the lowest states are too close to rank with confidence. The spins lie 8.2 Å or more apart and hardly couple, so they would be paramagnetic at all but the lowest temperatures.", "The gap depends on the order: in r²SCAN+rVV10 and on the same k-points, another state, with a net moment of 1.0 μB per formula unit, has a gap that is 0.08 eV narrower.", "The ground state's band edges weren't searched for again with spin–orbit coupling, so its gap with that may be too wide."]}, "run_times": {"this_property": ["Our DFT code, r²SCAN+rVV10 single point with Bader charges (30 atoms, 64 k-points, spin-polarised): 2.2 min on 16 vCPUs (Intel Xeon)."]}}